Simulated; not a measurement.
{"formula": "Pb2Cd3(SeO3)4I2", "space_group": "P2/c", "property": "band gap under pressure", "method": {"name": "r²SCAN, from cells of slightly less and more volume with the shape and atoms relaxed, at 0 K", "program": "dft", "known_error": "In our tests of r²SCAN on nine mostly stiff crystals without moments, the gap's dE/d ln V was on average 1.0 eV from the measured one and its dE/dP 7 meV per GPa, though a soft crystal's error per GPa can be many times that."}, "notes": ["The slopes leave out spin–orbit coupling, which can change them.", "The remaining notes are on the crystal's structure and ground state.", "The gap in r²SCAN is typically 20 to 30% too narrow, by our tests.", "With spin–orbit coupling a gap in r²SCAN is usually too narrow, so it needn't be nearer the real one than the gap without."], "caution": "Some of these results are doubtful; see the notes after them.", "values": {"gap_slope_with_pressure_meV_per_GPa": -67.9, "gap_slope_with_log_volume_eV": 1.8, "least_direct_gap_slope_with_log_volume_eV": null, "hydrostatic_bulk_modulus_GPa": 26.6}, "structure": {"cell": {"a": 11.211, "b": 5.42, "c": 16.746, "beta": 118.21}, "sites": [["Pb", "4g", 0.2942, 0.25, 0.0048], ["Cd", "2e", 0, 0.8143, 0.25], ["Cd", "4g", 0.0065, 0.2877, 0.0919], ["Se", "4g", 0.2026, 0.2394, 0.629], ["Se", "4g", 0.2303, 0.2477, 0.3454], ["I", "4g", 0.491, 0.2413, 0.8954], ["O", "4g", 0.0738, 0.317, 0.6507], ["O", "4g", 0.1483, 0.0265, 0.0676], ["O", "4g", 0.1368, 0.1561, 0.2372], ["O", "4g", 0.1566, 0.0455, 0.3908], ["O", "4g", 0.1561, 0.4486, 0.5408], ["O", "4g", 0.1558, 0.4886, 0.8567]], "relaxed_in": "r²SCAN", "starting_structure": "a calculated one from the Materials Project"}, "ground_state": {"method": "r²SCAN", "program": "dft", "energy_above_hull_meV_per_atom": 0, "band_gap_eV": 3.39, "band_gap_with_spin_orbit_eV": 3.0, "magnetic_order": "none"}, "notes_on_the_results": {"notes": ["With 2% less and more volume (steps of 0.02 in ln V), and the shape and atoms relaxed, the pressure changes by +0.57 and −0.49 GPa, which is a bulk modulus of 26.6 GPa. Each 1% of volume changes a by 0.37%, b by 0.07% and c by 0.26%, and the angles too.", "The r²SCAN gap changes by −40 meV when squeezed and by +32 meV when stretched, so dE/d ln V is 1.80 eV and dE/dP is −67.9 meV per GPa.", "The least direct gap changes by −20 meV when squeezed and by −20 meV when stretched. Those make no single slope. The squeezed side alone gives a dE/d ln V of 0.99 eV and the stretched side −1.01, and neither counts as a result.", "The remaining notes are on the crystal's structure and ground state.", "The ground state's band edges weren't searched for again with spin–orbit coupling, so its gap with that may be too wide."]}, "run_times": {"this_property": ["r²SCAN relaxation in a fixed cell, 7 runs (46 atoms, 48 k-points): from 17 s (1 step) to 2.2 min (6 steps) on 16 vCPUs, summing to 8.2 min.", "r²SCAN single point with band energies, 3 runs (46 atoms, 12 k-points, bands at 38 k-points): 18 to 20 s each on 16 vCPUs (AMD EPYC), summing to 57 s.", "Together these used 2.4 vCPU-hours."]}}